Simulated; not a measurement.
{"material": "amorphous Ge₁₄Se₅₆Te₃₀", "family": "selector and phase-change alloys", "design": {"base": "Se", "second": "Ge", "second_percent": 14, "third": "Te", "third_percent": 30, "fourth": null, "fourth_percent": 0}, "nominal_atomic_percent": {"Ge": 14.0, "Se": 56.0, "Te": 30.0}, "method": "One cell of this glass, which learned potentials quenched from the melt and DFT then relaxed. One cell's values scatter about the glass's. The melts were cooled under a load, which was chosen to bring six trial glasses near their measured densities. So fast a quench leaves more disorder than a real glass has, and the composition may really crystallise or unmix. VASP then calculated the cells in r²SCAN+rVV10 at one k-point, without spin. A cell counts as relaxed if no force is over 0.15 eV/Å. A learned potential proposes how the ions follow a strain or a field, and directions in which it slides are pinned. That can leave one cell's modulus a fifth too high. The moduli are Voigt's averages, an upper bound. Neighbours are counted within 0.4 Å of the sum of their covalent radii but not across four-membered rings, and their means are over the atoms. The mean bond length averages each kind of bond's median. The formation energy is from the elements' crystals and molecules, whose runs had their own cutoff and k-meshes, with no correction. The electrons' responses are plain r²SCAN's. The spectrum is of independent electrons on a finer mesh, with the empty bands raised by HSE06's shift. Tauc's line is fitted where α is 100,000 to 400,000 per cm. The index is at 1550 nm, from that spectrum alone. The index leaves out the defects' absorption, below the Tauc gap or under 0.25 eV in r²SCAN. A nearly gapless cell's index can be a fifth from the others'.", "check_against_measurements": {"summary": "Against measurements on chalcogenide films and glasses, this method's mean error, and its root-mean-square error in a change, were: density 3% low and 4% (32 cases, and 1 with no value); Young's modulus 14% low and 20% (32 cases); index 7% high and 11% (18 cases); dielectric constant κ 4% high and 24% (8 cases, and 2 with no value); Tauc gap 22% low and 29% (27 cases). Over amorphous materials of all sorts, they were 1% high and 2% for 50 bond lengths, and 1% high and 13% for 53 coordination numbers. Between like materials the Tauc gap did no better than predicting no change. There were too few cases to judge dielectric constant κ. No formation energy or thermal conductivity was compared.", "properties": {"density": {"bar": "met", "least_change_taken_as_resolved": "10%"}, "Young's modulus": {"bar": "missed, with an error in a change of 20%, against a bar of 13% and 44% for predicting no change", "least_change_taken_as_resolved": "22%"}, "refractive index": {"bar": "missed, with an error in a change of 11%, against a bar of 3.5% and 22% for predicting no change", "least_change_taken_as_resolved": "13%"}, "mean bond length": {"bar": "missed, with an error in a change of 2.7% among films, against a bar of 2% and 22% for predicting no change", "least_change_taken_as_resolved": "4%"}, "mean coordination number": {"bar": "missed, with an error in a change of 13% (15% among films), against a bar of 10% and 69% for predicting no change", "least_change_taken_as_resolved": "17%"}}, "failed": {"Tauc gap, between like materials": "an error in a change of 29%, against a bar of 9% and 24% for predicting no change"}}, "atoms_in_the_cell": {"Ge": 14, "Se": 56, "Te": 30}, "density_g_per_cm3": 4.704, "youngs_modulus_gpa": 15.981, "mean_coordination": 2.3, "mean_bond_length_angstrom": 2.481, "formation_energy_ev_per_atom": -0.04, "static_dielectric_constant": 12.905, "refractive_index": 2.956, "tauc_gap_ev": 1.165, "bulk_modulus_gpa": 10.96, "shear_modulus_gpa": 6.357, "electronic_dielectric_constant": 8.776, "hse06_gap_between_levels_at_gamma_ev": 1.433, "failures": [], "structure_from_the_learned_potential": {"cubic_cell_side_angstrom": 14.761, "positions_angstrom": {"Ge": [[13.801, 10.861, 5.561], [3.151, 13.623, 9.929], [10.162, 7.69, 12.201], [11.918, 2.078, 7.7], [1.573, 8.825, 14.689], [6.749, 7.273, 13.44], [14.151, 8.639, 2.842], [3.962, 3.941, 6.64], [14.028, 1.394, 4.355], [1.128, 12.154, 8.08], [13.732, 4.952, 3.772], [0.477, 3.157, 7.066], [8.79, 9.785, 0.147], [1.27, 14.127, 2.185]], "Se": [[0.764, 10.143, 4.078], [7.917, 7.912, 11.483], [7.455, 11.215, 13.533], [14.04, 9.093, 0.521], [11.245, 8.083, 10.083], [4.729, 8.534, 13.158], [3.021, 9.896, 1.497], [13.955, 4.98, 6.174], [11.709, 2.825, 11.576], [10.859, 9.37, 13.78], [4.316, 10.176, 5.269], [2.284, 1.457, 1.584], [10.078, 11.12, 10.503], [5.13, 1.883, 6.487], [10.565, 5.757, 13.501], [11.88, 1.7, 5.34], [2.449, 6.558, 14.489], [5.35, 5.755, 7.305], [10.228, 3.959, 2.51], [12.215, 12.002, 10.086], [2.274, 3.912, 8.359], [6.55, 4.899, 13.195], [1.768, 10.013, 12.609], [11.651, 5.743, 2.873], [14.328, 12.964, 6.497], [9.264, 13.471, 5.36], [4.327, 5.972, 11.03], [14.031, 7.136, 12.168], [10.588, 0.338, 8.643], [1.05, 9.751, 7.987], [4.959, 10.276, 14.747], [3.359, 12.856, 7.685], [13.561, 9.374, 7.399], [4.229, 12.423, 11.645], [9.782, 9.606, 6.68], [4.069, 9.422, 9.276], [0.485, 4.268, 12.504], [13.821, 14.186, 3.064], [11.904, 11.074, 4.182], [6.795, 0.162, 13.711], [2.724, 13.075, 3.796], [7.835, 7.687, 0.73], [11.895, 8.761, 3.684], [1.239, 1.418, 5.655], [0.795, 13.264, 10.16], [0.627, 5.122, 14.724], [2.904, 4.549, 4.61], [4.268, 0.224, 1.217], [7.314, 14.145, 9.838], [13.982, 2.17, 8.824], [1.142, 12.553, 0.419], [3.885, 1.104, 9.87], [4.66, 14.424, 3.453], [0.524, 6.537, 2.977], [9.091, 10.892, 2.189], [14.247, 2.971, 2.598]], "Te": [[9.439, 3.787, 12.348], [9.534, 14.634, 3.056], [0.902, 1.742, 12.611], [8.854, 3.601, 4.867], [5.673, 9.381, 7.303], [10.327, 4.051, 8.474], [7.56, 1.783, 3.193], [3.537, 7.034, 4.957], [10.546, 0.783, 14.716], [11.559, 12.86, 14.584], [6.119, 4.549, 9.458], [10.753, 5.913, 6.449], [2.794, 7.207, 9.528], [6.569, 10.282, 3.816], [3.639, 1.604, 12.343], [7.449, 2.574, 7.447], [7.874, 13.1, 0.616], [12.984, 6.236, 10.027], [12.623, 2.358, 13.943], [5.094, 3.997, 0.34], [14.029, 13.185, 13.534], [6.923, 12.559, 5.531], [8.423, 7.38, 6.731], [14.138, 9.66, 11.831], [11.943, 14.477, 10.711], [8.918, 11.443, 8.217], [8.645, 0.1, 11.97], [6.335, 4.955, 2.557], [5.007, 7.428, 2.646], [6.259, 11.859, 10.18]]}}, "structure_relaxed_by_dft": {"cubic_cell_side_angstrom": 14.845, "positions_angstrom": {"Ge": [[13.972, 10.81, 5.406], [2.985, 13.389, 10.005], [10.247, 7.796, 12.325], [11.971, 2.418, 7.883], [1.608, 8.889, 14.668], [6.772, 7.339, 13.478], [14.383, 8.579, 2.776], [3.972, 4.033, 6.381], [13.965, 1.348, 4.541], [1.065, 11.892, 8.093], [13.84, 4.951, 3.798], [0.504, 3.206, 7.106], [8.844, 9.787, 0.292], [1.21, 14.191, 2.418]], "Se": [[0.956, 9.926, 4.134], [7.999, 8.179, 11.628], [7.562, 11.264, 13.784], [14.188, 9.139, 0.495], [11.329, 8.063, 10.184], [4.764, 8.641, 13.246], [3.049, 9.816, 1.5], [14.032, 5.018, 6.194], [11.944, 2.787, 11.97], [10.929, 9.407, 14.008], [4.424, 9.687, 5.548], [2.0, 1.501, 1.745], [10.138, 11.117, 10.355], [5.656, 2.358, 6.429], [10.572, 5.846, 13.619], [11.87, 1.608, 5.621], [2.498, 6.628, 14.528], [5.09, 6.136, 6.555], [10.336, 3.931, 2.669], [12.123, 12.257, 9.766], [2.458, 3.866, 8.256], [6.651, 4.973, 13.068], [1.779, 10.086, 12.586], [11.785, 5.749, 2.799], [14.578, 12.864, 6.399], [8.954, 13.49, 5.614], [4.563, 5.933, 10.669], [13.982, 7.33, 12.43], [10.453, 0.975, 9.021], [0.87, 9.496, 7.912], [4.974, 10.293, 0.055], [3.323, 12.576, 7.796], [13.46, 9.352, 7.217], [4.193, 12.419, 11.801], [9.948, 9.896, 6.37], [3.679, 9.427, 9.519], [0.716, 4.358, 12.323], [13.797, 14.218, 3.249], [12.277, 11.146, 3.798], [6.971, 0.205, 14.291], [2.86, 13.225, 3.893], [7.862, 7.646, 0.715], [12.097, 8.792, 3.509], [1.123, 1.344, 5.795], [0.641, 12.903, 10.211], [0.68, 5.164, 14.568], [2.804, 4.295, 4.352], [4.09, 0.502, 1.249], [7.293, 14.574, 10.445], [14.078, 2.439, 8.972], [1.151, 12.575, 0.687], [3.613, 0.773, 9.613], [4.631, 14.77, 3.442], [0.577, 6.402, 2.78], [9.134, 10.701, 2.45], [14.152, 2.88, 2.729]], "Te": [[9.622, 3.753, 12.52], [9.514, 14.588, 3.35], [1.373, 1.927, 12.684], [8.859, 3.817, 4.829], [5.571, 9.383, 7.854], [10.568, 4.601, 8.455], [7.733, 1.831, 3.117], [3.376, 6.889, 4.684], [10.906, 0.675, 0.356], [11.894, 12.975, 14.356], [6.663, 5.478, 9.151], [10.811, 6.055, 6.097], [2.706, 7.051, 9.414], [6.704, 10.044, 3.967], [3.986, 1.565, 12.007], [6.323, 2.783, 8.876], [7.932, 13.089, 0.857], [13.015, 6.151, 10.331], [12.813, 2.408, 14.354], [5.018, 4.005, 14.775], [14.453, 13.618, 13.807], [6.665, 12.462, 5.502], [8.652, 7.783, 5.72], [14.199, 9.793, 11.832], [11.828, 14.585, 10.779], [8.797, 11.284, 8.193], [8.81, 0.154, 12.49], [6.277, 4.673, 2.285], [5.303, 7.241, 2.588], [6.329, 12.228, 10.451]]}}, "run_times": ["melt and quench on a learned NEP in LAMMPS, and an anneal on PET-MAD-S 1.6, 6 runs (100 atoms): 1,180 to 1,539 s each on 4 vCPUs (AMD EPYC).", "r²SCAN+rVV10 relaxation in VASP, 6 runs (100 atoms): 1,132 to 3,291 s each on 16 vCPUs (AMD EPYC).", "r²SCAN response to a field in VASP, 4 runs (100 atoms): 2,222 to 3,519 s each on 16 vCPUs (AMD EPYC, Intel Xeon).", "r²SCAN+rVV10 force constants in VASP, 4 runs (100 atoms): 820 to 1,052 s each on 16 vCPUs (AMD EPYC, Intel Xeon).", "r²SCAN+rVV10 elastic constants in VASP, 6 runs (100 atoms): 869 to 1,839 s each on 16 vCPUs (AMD EPYC).", "HSE06 levels in VASP, 4 runs (100 atoms): 226 to 314 s each on 16 vCPUs (AMD EPYC).", "r²SCAN optical spectrum in VASP, 4 runs (100 atoms): 583 to 1,166 s each on 16 vCPUs (AMD EPYC)."]}